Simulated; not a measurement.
{"material": "amorphous Fe₇₉W₁₃Ta₈", "nominal_atomic_percent": {"Fe": 79.0, "Ta": 8.0, "W": 13.0}, "how_its_cells_were_made": "The learned potential PET-OMat-S 1.0 cooled 4 melts of about 100 atoms (starting temperature 1900 to 2000 K) at 15 to 45 K/ps, with its pressure corrected to DFT's, to 45% of their starting temperature, and then to 300 K in a few ps. VASP, in r²SCAN at one k-point, with collinear spin from a ferromagnetic start, then relaxed each glass's atoms and volume at 0 K. So fast a quench leaves more disorder than a real glass has, and the composition may really crystallise or unmix.", "cell": "Number 3 of 4. One cell's values scatter about the glass's.", "atoms_in_the_cell": {"Fe": 79, "Ta": 8, "W": 13}, "structure": {"method": "A learned potential's quench, relaxed in r²SCAN by VASP.", "cubic_cell_side_angstrom": 10.894, "positions_angstrom": {"Fe": [[5.16, 7.93, 2.48], [8.09, 9.58, 10.67], [4.93, 10.05, 8.21], [6.19, 7.73, 9.68], [5.16, 5.21, 6.99], [6.6, 10.16, 1.95], [6.9, 7.85, 1.1], [6.67, 1.18, 7.5], [0.66, 9.65, 1.84], [8.24, 7.69, 7.43], [3.17, 6.58, 7.24], [2.94, 7.28, 2.7], [1.35, 9.72, 9.93], [4.67, 5.97, 9.19], [7.65, 2.61, 9.89], [10.81, 0.79, 7.57], [2.23, 0.62, 2.98], [10.44, 1.12, 2.01], [1.91, 9.13, 3.98], [5.37, 9.5, 0.01], [1.74, 1.63, 9.1], [8.74, 1.3, 6.01], [9.0, 7.35, 1.86], [0.4, 3.66, 1.98], [6.12, 0.76, 10.04], [4.16, 1.47, 8.27], [2.38, 10.57, 7.74], [10.56, 2.89, 6.04], [9.17, 9.75, 1.94], [3.53, 10.88, 10.01], [1.09, 5.35, 6.92], [10.23, 8.83, 4.1], [8.54, 0.24, 3.71], [4.24, 6.99, 0.45], [9.1, 2.75, 7.91], [9.18, 5.1, 2.55], [8.19, 0.94, 0.77], [3.01, 3.06, 1.84], [2.42, 0.18, 5.29], [8.5, 7.21, 9.98], [7.11, 5.8, 8.42], [8.94, 9.76, 6.22], [1.72, 7.05, 5.24], [8.7, 0.54, 8.95], [1.3, 7.94, 7.98], [6.97, 6.2, 3.21], [1.38, 2.69, 4.01], [4.88, 2.87, 6.47], [10.37, 8.28, 0.05], [1.7, 3.56, 10.68], [5.64, 4.56, 4.76], [5.83, 2.95, 0.87], [0.69, 9.46, 6.25], [5.39, 7.54, 7.49], [3.81, 2.3, 10.46], [3.18, 4.59, 5.64], [2.38, 4.97, 3.51], [7.18, 3.81, 6.97], [7.04, 6.35, 5.83], [6.89, 2.46, 4.97], [10.38, 6.42, 8.69], [9.95, 9.16, 8.56], [6.96, 3.85, 2.83], [1.69, 7.67, 0.36], [4.54, 0.53, 6.13], [2.17, 5.45, 1.21], [9.14, 6.72, 4.47], [10.42, 7.38, 6.36], [8.86, 4.58, 9.47], [7.27, 9.6, 8.49], [10.3, 10.77, 10.7], [8.25, 4.49, 4.86], [8.63, 3.29, 1.19], [0.37, 3.81, 8.49], [4.07, 4.55, 0.03], [3.39, 8.91, 6.32], [9.32, 5.19, 6.89], [6.67, 1.51, 2.7], [6.59, 0.23, 4.83]], "Ta": [[6.89, 5.35, 0.36], [2.11, 2.28, 6.51], [0.44, 6.83, 2.66], [10.26, 2.4, 10.37], [4.5, 10.02, 3.83], [7.45, 8.63, 3.89], [4.58, 7.02, 4.86], [0.02, 0.42, 4.59]], "W": [[5.65, 3.51, 9.04], [3.14, 3.98, 8.34], [4.24, 2.37, 3.93], [6.18, 9.29, 6.17], [1.71, 1.03, 0.66], [0.07, 4.84, 4.59], [10.49, 5.44, 0.23], [3.14, 9.45, 1.26], [4.66, 5.13, 2.38], [4.49, 0.82, 1.51], [3.48, 8.36, 9.3], [1.95, 5.93, 9.58], [9.35, 2.69, 3.61]]}}, "density": {"method": "The volume that VASP's r²SCAN gave after the learned potential's quench.", "known_error": "Against 31 measured amorphous metals it was 3% high on average, and its root-mean-square error in a change was 9%.", "g_per_cm3": 10.6}}